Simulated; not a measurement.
{"title": "HCl splitting its H–Cl bond, from starts over Hf and O, on bare monoclinic HfO₂(001)", "sort": "an etchant's dissociation", "process": "chemical etching, by neutral molecules or atoms in a vacuum, with no ions, light or solvent", "equation": "the surface + HCl(g) → Cl (on 2 Hf) + H (on 1 O)", "notation": "A star marks an atom that is bound to the rest of the solid, a dot a dangling bond, and (g) one molecule or atom in the gas.", "surface": "bare monoclinic HfO₂(001).", "molecules": ["HCl, hydrogen chloride"], "series": [{"series": "A molecule parts over two of the surface's atoms (the proton's relay: none; the surface: bare monoclinic HfO₂(001); the atoms to which its halves are drawn: Hf and O)", "what_changes": "the etchant", "here": "HCl"}, {"series": "A molecule parts over two of the surface's atoms (the etchant: HCl; the proton's relay: none; the atoms to which its halves are drawn: a cation and O)", "what_changes": "the surface and its site", "here": "bare monoclinic HfO₂(001); Hf and O"}, {"series": "A molecule parts over two of the surface's atoms (the etchant: HCl; the proton's relay: none; the surface: bare monoclinic HfO₂(001); the atoms to which its halves are drawn: Hf and O; the earlier steps' gas: HCl)", "what_changes": "the number of earlier steps on that atom", "here": "0"}], "method": {"slab": "The slab was cut from the bulk crystal, with 4 trilayers, of which the lowest is held. Its back is bare and relaxed. For this record DFT relaxed all but the 24 held atoms of the slab's 96 (Hf₃₂O₆₄), in a periodic cell of 10.18 by 10.37 Å at 90° (1.06 nm²) that is 25 Å high.", "dft": "Plane-wave PAW DFT, with a cutoff of 540 eV (around which the plane waves fade out), the Γ point alone, Gaussian smearing of 0.01 eV and a dipole correction. Each gas is one molecule in a box, at the same cutoff. Structures were converged on r²SCAN+rVV10's own forces, to 0.03 eV/Å unless a doubt says otherwise, by our optimiser, in which a learned potential only chooses the next point. Each energy is then a single point with a search for lower electronic states, magnetic ones included. The values in HSE06-D3(BJ), rev-vdW-DF2, RPBE and ωB97M-V are such single points on r²SCAN+rVV10's structures, and not those methods' own minima or saddles. RPBE has no dispersion term, so can put a state that dispersion binds, as it does a large adsorbed molecule, far too high.", "search": "Paths were searched with the potential PET-MAD (PET-MAD-S 1.6, learned from r²SCAN without spin), with D3(BJ) added. From 9 choices of reacting atoms it relaxed 80 poses with the bonds half made, tried to climb from 16 of them to saddles, and drove the bonds from 10 other starts, and found 10 paths, repeats included. The choices were of these sorts: over two bonded atoms; over two atoms that aren't bonded. One of the lowest paths was then tried in DFT. A lower path, or another reaction altogether, may exist. Any barrier between the gas and the path's start wasn't searched for in DFT. Beside those counts, a second search from 34 new starts, with another learned potential, offered DFT no further path.", "zero_point_terms": "They are harmonic, from the vibrations of 9 atoms at and around the reacting bonds, with all the others held."}, "known_errors": ["This sort of step hasn't been checked against measurements. Where 17 saddles from the same search were set against experiments, mostly for small molecules on silicon and metals, r²SCAN+rVV10's energy from the gas was off by 0.38 eV on average (70% of their mean size), and too low in 16.", "In a random 44 steps with a whole barrier, a harder search from another seed moved that by a mean 0.04 eV (3%), and lowered no highest saddle by over 0.05 eV, but in two it found only a barrier 0.3 or 0.5 eV (5 or 48%) higher. Of eight with a partial or stray path, it lowered one by 1.05 eV (75% of those barriers' mean). Of 11 with no barrier, it gave a saddle in one. ", "Energies are electronic ones, extrapolated to no smearing, with no zero-point, thermal or entropy terms and no spin–orbit coupling. They hold for this slab and coverage, and the slab's size wasn't varied for this case."], "reacting_bonds": {"mechanism_searched": "The molecule's Cl is drawn towards Hf, but may end elsewhere. Its H is drawn towards O, but may end elsewhere.", "site_and_mechanism": "over two bonded atoms", "bonds_to_break": ["Cl97–H98"], "pairs_that_the_search_drew_together": ["Hf85–Cl97", "O92–H98"]}, "outcome": "No barrier was found along this path. DFT followed it downhill to the reacted state. It starts 0.18 eV below the reactants apart, with the gas's nearest atom 3.0 Å from one of the surface's.", "values": [{"quantity": "barrier from the path's start to its end", "definition": "No saddle was found, in r²SCAN+rVV10. The other methods didn't test that.", "eV": {"r²SCAN+rVV10": 0.0}}, {"quantity": "reaction energy", "definition": "The energy of the path's end less that of the reactants apart. It's negative where the step releases energy. The product is the minimum in which this path ends, and may not be the lowest.", "eV": {"r²SCAN+rVV10": -2.33, "HSE06-D3(BJ)": -2.38, "rev-vdW-DF2": -1.99, "RPBE": -1.38, "ωB97M-V": -2.34}, "agreement": "The slab's 4 methods with dispersion agree on the sign, and span 0.39 eV, or 17% of r²SCAN+rVV10's value. RPBE, without dispersion, has the same sign as r²SCAN+rVV10.", "zero_point_term_to_add_eV": {"r²SCAN+rVV10": 0.14}}, {"quantity": "reaction energy to the lowest product found", "definition": "The energy of the same bond's splitting, to the lowest product of a separate search over sites and conformers, which a learned potential proposed and DFT relaxed. No path to that product was calculated. This case's series take this value. Its route or site: over two bonded atoms. In it Hf85 is bonded to O93, O77, O74, O69 and Cl97; O92 is bonded to H98, Hf84 and Hf87; Cl97 is bonded to Hf85; H98 is bonded to O92. The lowest product also has Hf87–O92 formed, and Hf85–O92 parted, which its energy includes.", "eV": {"r²SCAN+rVV10": -3.07, "HSE06-D3(BJ)": -3.17, "rev-vdW-DF2": -2.66, "RPBE": -2.05, "ωB97M-V": -3.09}, "agreement": "The slab's 4 methods with dispersion agree on the sign, and span 0.51 eV, or 17% of r²SCAN+rVV10's value. RPBE, without dispersion, has the same sign as r²SCAN+rVV10."}], "states": {"about": "All of these are r²SCAN+rVV10's, unless a key names another method. An atom's number is its place in the cell, and a bonded neighbour is any atom within about 1.3 times the sum of the covalent radii, which at a saddle can be a mere contact. Energies count from the surface before the step, with any arriving gas far away. Stiff vibrations are the harmonic ones above 1300 cm⁻¹, of the atoms around the reacting bonds alone. A slab's gap and edges are those of the whole thin slab at its k-points, surface states and underside included, so they aren't the material's own. Where a molecule has no bound empty level, its LUMO is a state of its box. The dipole is the whole cell's, and is positive where its positive end is on top.", "in_order": [{"state": "the surface before the step", "is": "a minimum", "bonded_neighbours_Å": {"Hf85": "O77 1.95, O93 1.98, O74 2.06, O92 2.08, O69 2.26", "O92": "Hf84 1.99, Hf85 2.08"}, "bader_charges_e": {"Hf85": 2.65, "O92": -1.32}, "gap_eV": {"r²SCAN+rVV10": 4.24, "HSE06-D3(BJ)": 5.33}, "band_edges_from_the_vacuum_eV": {"r²SCAN+rVV10": {"highest_filled": -7.39, "lowest_empty": -3.15}, "HSE06-D3(BJ)": {"highest_filled": -8.09, "lowest_empty": -2.75}}, "dipole_e_Å": 0.0}, {"state": "the arriving gas", "is": "a molecule of HCl", "lengths_Å": {"Cl97–H98": 1.28}, "stiff_vibrations_per_cm": [2974], "bonded_neighbours_Å": {"Cl97": "H98 1.28", "H98": "Cl97 1.28"}, "bader_charges_e": {"Cl97": -0.29, "H98": 0.29}, "homo_lumo_gap_eV": {"r²SCAN+rVV10": 7.77, "HSE06-D3(BJ)": 8.29}}, {"state": "the path's start", "is": "no minimum, but the point from which DFT's free relaxation began, as the potential's search placed it", "energy_eV": -0.18, "lengths_Å": {"Cl97–H98": 1.28, "Hf85–Cl97": 4.05, "O92–H98": 3.01}}, {"state": "the path's end", "is": "a minimum", "energy_eV": -2.33, "lengths_Å": {"Cl97–H98": 2.67, "Hf85–Cl97": 2.5, "O92–H98": 0.97}, "stiff_vibrations_per_cm": [3766], "bonded_neighbours_Å": {"Hf85": "O93 1.95, O77 1.98, O74 2.09, O69 2.17, O92 2.56, Cl97 2.50", "O92": "H98 0.97, Hf84 2.09, Hf85 2.56", "Cl97": "Hf85 2.50, Hf82 2.77", "H98": "O92 0.97"}, "bader_charges_e": {"Hf85": 2.64, "O92": -1.3, "Cl97": -0.69, "H98": 0.59, "sum over the atoms from the gas": -0.11}, "gap_eV": {"r²SCAN+rVV10": 4.12, "HSE06-D3(BJ)": 5.2}, "dipole_e_Å": -0.04, "other_bonds_since_the_reactants": "Hf82–Cl97 formed, and Hf85–O92 parted"}]}, "structures": {"about": "Positions in Å of the reacting groups and the atoms that hold them, with the vacuum along +z. The minima and saddles are r²SCAN+rVV10's. The slab is periodic in its plane, so two bonded atoms may be printed a cell apart.", "the path's start": "O69 2.85 1.23 13.35; O74 3.14 -1.27 13.96; O77 5.22 1.53 14.28; Hf82 1.58 -2.38 14.85; Hf84 6.66 -2.36 14.85; Hf85 3.95 0.27 15.07; O92 5.49 -1.01 15.71; O93 2.71 1.54 15.94; Cl97 4.35 0.19 19.11; H98 5.42 -0.33 18.64", "the path's end": "O69 2.80 1.23 13.37; O74 3.17 -1.27 13.92; O77 5.18 1.50 14.34; Hf82 1.64 -2.35 14.95; Hf84 6.85 -2.56 14.72; Hf85 3.77 0.35 15.10; O92 5.84 -1.02 15.71; O93 2.68 1.75 15.92; Cl97 3.07 -1.13 16.98; H98 5.72 -1.11 16.67"}, "run_times": ["search for the step's paths with the learned potential PET-MAD and D3(BJ) (98 atoms): 1,194 s on 16 vCPUs (AMD EPYC).", "starts for a second search with the learned potential PET-MAD and D3(BJ) (98 atoms): 357 s on 8 vCPUs (AMD EPYC).", "searches for saddles and their ends with a learned potential, and not DFT (98 atoms): 9 s on one shared H100.", "r²SCAN+rVV10 relaxation, with the learned potential PET-MAD choosing the steps, 3 runs (96 to 98 atoms): 39 to 49 s each on 16 vCPUs (AMD EPYC).", "r²SCAN+rVV10 single point, with a search for lower electronic states, 5 runs (96 to 98 atoms): 105 to 192 s each on 16 vCPUs (AMD EPYC, Intel Xeon).", "r²SCAN+rVV10 relaxation of a molecule in the DFT code, with the learned potential PET-MAD choosing the steps (2 atoms): 11 s on 8 vCPUs (AMD EPYC).", "r²SCAN+rVV10 single point of a molecule in the DFT code, with a search for lower electronic states (2 atoms): 15 s on 8 vCPUs (AMD EPYC).", "r²SCAN+rVV10 search for saddles and their ends in the DFT code, with the learned potential PET-MAD choosing the steps (98 atoms): 204 s on 16 vCPUs (AMD EPYC).", "search for the lowest product with the learned potential PET-MAD and D3(BJ) (98 atoms): 407 s on 16 vCPUs (AMD EPYC).", "rev-vdW-DF2 single point, with a search for lower electronic states, 3 runs (96 to 98 atoms): 52 to 64 s each on 16 vCPUs (AMD EPYC, Intel Xeon).", "RPBE single point, with a search for lower electronic states, 3 runs (96 to 98 atoms): 36 to 59 s each on 16 vCPUs (AMD EPYC, Intel Xeon).", "HSE06-D3(BJ) single point, with a search for lower electronic states (98 atoms): 693 s on 16 vCPUs (Intel Xeon).", "ωB97M-V single point, with a search for lower electronic states (98 atoms): 2,457 s on 16 vCPUs (Intel Xeon).", "rev-vdW-DF2 single point of a molecule in the DFT code, with a search for lower electronic states (2 atoms): 12 s on 8 vCPUs (AMD EPYC).", "RPBE single point of a molecule in the DFT code, with a search for lower electronic states (2 atoms): 6 s on 8 vCPUs (AMD EPYC).", "HSE06-D3(BJ) single point of a molecule in the DFT code, with a search for lower electronic states (2 atoms): 14 s on 8 vCPUs (AMD EPYC).", "ωB97M-V single point of a molecule in the DFT code, with a search for lower electronic states (2 atoms): 33 s on 8 vCPUs (AMD EPYC).", "HSE06-D3(BJ) single point, with a search for lower electronic states, 2 runs (96 to 98 atoms): 18 to 24 s each on one H200.", "ωB97M-V single point, with a search for lower electronic states, 2 runs (96 to 98 atoms): 38 to 51 s each on one H200.", "r²SCAN+rVV10 force constants by finite differences in the DFT code, 2 runs (96 to 98 atoms): 762 to 898 s each on 16 vCPUs (Intel Xeon).", "r²SCAN+rVV10 force constants by finite differences in the DFT code (2 atoms): 27 s on 8 vCPUs (AMD EPYC)."]}